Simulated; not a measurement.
{"material": "amorphous Y₀.₆Zr₀.₄O₁.₇ on GaN", "family": "amorphous insulators on GaN and silicon carbide", "design": {"channel": "GaN", "host": "Y", "guest": "Zr", "share": 0.4, "nitrogen": 0}, "what": "one periodic stack of amorphous Y₀.₆Zr₀.₄O₁.₇ and GaN(0001), with two interfaces", "formula": "Ga120Y24Zr16H18N120O77", "method": "Quenched from the melt with the learned potential PET-MAD, and partly relaxed in r²SCAN with the channel's inner planes held. The barriers use this stack's line-up, HSE06 edges for the channel, and dielectric-dependent PBE0 edges for the vibrating glass. The channel is two mirrored halves, whose backs are capped with hydrogen and face each other across a gap.", "check_against_measurements": {"summary": "Barriers for holes were compared with 18 photoemission values from three groups, mostly of simple oxides on GaN. A change of insulator within one group's values was 0.63 eV off, against 1.03 eV for predicting no change, but among the metal oxides alone it was hardly better than predicting no change. Barriers for electrons failed the same check (1.6 eV off, no better than no change), and oxynitrides, the interface's own dipole and the other properties are unchecked.", "properties": {"barrier for holes": {"bar": "missed, with an error in a change of 0.63 eV, where 0.5 was allowed and predicting no change gives 1.03", "least_change_taken_as_resolved": "0.65 eV"}}, "failed": {"barrier for electrons": "an error in a change of 1.63 eV, against a bar of 0.50 and 1.60 for predicting no change"}}, "known_limit": "Against 12 measured cases on GaN and SiC, ten of this method's conduction edges were within about 0.8 eV, as often high as low. MgO's was about 3 eV too low, and that of an oxide of Al and Ti 1.5 eV too high. So a change in the barrier for electrons between insulators was no better than predicting none.", "caveats": ["By our own rule, a cell is partly crystallised if its cations' strongest Bragg peak is over half a perfect crystal's. Glassy ones have 0.15 to 0.4 of it, and some lie between.", "The hybrid's gaps of these glasses can miss those of real films by about 2 eV either way. Silica's is 9.9 eV against a measured 8.9 (Afanas'ev and Stesmans, 2000), and MgO's barriers on GaN are 2.3 eV for holes and 0.1 for electrons, against a measured 1.2 and 2.8 (Supardan and colleagues, 2019)."], "quench_ps": 13.8, "partly_crystallised": false, "strongest_bragg_peak_of_the_cations": 0.327, "barriers_ev": {"electrons": 1.684, "holes": 0.994}, "r2scan_gap_at_one_k_point_ev": 2.136, "largest_force_left_ev_angstrom": 0.055, "structure_from_learned_potential": {"lattice_angstrom": [[9.567, 5.524, 0.0], [-9.567, 5.524, 0.0], [0.0, 0.0, 46.319]], "sites_fractional": [["Ga", 0.0078, 0.495, 0.6053], ["Ga", 0.171, 0.8304, 0.607], ["Ga", 0.0095, 0.0011, 0.6034], ["Ga", 0.1739, 0.3289, 0.6075], ["Ga", 0.3391, 0.6715, 0.608], ["Ga", 0.3393, 0.1644, 0.6055], ["Ga", 0.515, 0.5004, 0.6082], ["Ga", 0.6683, 0.8319, 0.6044], ["Ga", 0.5062, 0.0009, 0.6048], ["Ga", 0.677, 0.3362, 0.6055], ["Ga", 0.8424, 0.6717, 0.6042], ["Ga", 0.8383, 0.1631, 0.6053], ["N", 0.1724, 0.6645, 0.592], ["N", 0.3366, 0.9968, 0.592], ["N", 0.1757, 0.1687, 0.5913], ["N", 0.3421, 0.5012, 0.5955], ["N", 0.5025, 0.8325, 0.5914], ["N", 0.5069, 0.3329, 0.5924], ["N", 0.6716, 0.6663, 0.5916], ["N", 0.8382, 0.9966, 0.5914], ["N", 0.6739, 0.1687, 0.5917], ["N", 0.8431, 0.5027, 0.5921], ["N", 0.0089, 0.8343, 0.5909], ["N", 0.0081, 0.329, 0.5916], ["Ga", 0.1678, 0.6667, 0.5501], ["Ga", 0.3331, 0.9991, 0.55], ["Ga", 0.1681, 0.1678, 0.5494], ["Ga", 0.3346, 0.5004, 0.5513], ["Ga", 0.4995, 0.8327, 0.5496], ["Ga", 0.5008, 0.3336, 0.5501], ["Ga", 0.6666, 0.6662, 0.5496], ["Ga", 0.8337, 0.9996, 0.5494], ["Ga", 0.6676, 0.1671, 0.5497], ["Ga", 0.8348, 0.5002, 0.5498], ["Ga", 0.0015, 0.8332, 0.5493], ["Ga", 0.0014, 0.3327, 0.5498], ["N", 0.0, 0.5, 0.5359], ["N", 0.1667, 0.8333, 0.5359], ["N", 0.0, 0.0, 0.5359], ["N", 0.1667, 0.3333, 0.5359], ["N", 0.3333, 0.6667, 0.5359], ["N", 0.3333, 0.1667, 0.5359], ["N", 0.5, 0.5, 0.5359], ["N", 0.6667, 0.8333, 0.5359], ["N", 0.5, 0.0, 0.5359], ["N", 0.6667, 0.3333, 0.5359], ["N", 0.8333, 0.6667, 0.5359], ["N", 0.8333, 0.1667, 0.5359], ["Ga", 0.0, 0.5, 0.4936], ["Ga", 0.1667, 0.8333, 0.4936], ["Ga", 0.0, 0.0, 0.4936], ["Ga", 0.1667, 0.3333, 0.4936], ["Ga", 0.3333, 0.6667, 0.4936], ["Ga", 0.3333, 0.1667, 0.4936], ["Ga", 0.5, 0.5, 0.4936], ["Ga", 0.6667, 0.8333, 0.4936], ["Ga", 0.5, 0.0, 0.4936], ["Ga", 0.6667, 0.3333, 0.4936], ["Ga", 0.8333, 0.6667, 0.4936], ["Ga", 0.8333, 0.1667, 0.4936], ["N", 0.1667, 0.6667, 0.4798], ["N", 0.3333, 1.0, 0.4798], ["N", 0.1667, 0.1667, 0.4798], ["N", 0.3333, 0.5, 0.4798], ["N", 0.5, 0.8333, 0.4798], ["N", 0.5, 0.3333, 0.4798], ["N", 0.6667, 0.6667, 0.4798], ["N", 0.8333, 1.0, 0.4798], ["N", 0.6667, 0.1667, 0.4798], ["N", 0.8333, 0.5, 0.4798], ["N", 0.0, 0.8333, 0.4798], ["N", 1.0, 0.3333, 0.4798], ["Ga", 0.1667, 0.6667, 0.4375], ["Ga", 0.3333, 1.0, 0.4375], ["Ga", 0.1667, 0.1667, 0.4375], ["Ga", 0.3333, 0.5, 0.4375], ["Ga", 0.5, 0.8333, 0.4375], ["Ga", 0.5, 0.3333, 0.4375], ["Ga", 0.6667, 0.6667, 0.4375], ["Ga", 0.8333, 1.0, 0.4375], ["Ga", 0.6667, 0.1667, 0.4375], ["Ga", 0.8333, 0.5, 0.4375], ["Ga", 0.0, 0.8333, 0.4375], ["Ga", 1.0, 0.3333, 0.4375], ["N", 0.0, 0.5, 0.4237], ["N", 0.1667, 0.8333, 0.4237], ["N", 0.0, 0.0, 0.4237], ["N", 0.1667, 0.3333, 0.4237], ["N", 0.3333, 0.6667, 0.4237], ["N", 0.3333, 0.1667, 0.4237], ["N", 0.5, 0.5, 0.4237], ["N", 0.6667, 0.8333, 0.4237], ["N", 0.5, 0.0, 0.4237], ["N", 0.6667, 0.3333, 0.4237], ["N", 0.8333, 0.6667, 0.4237], ["N", 0.8333, 0.1667, 0.4237], ["Ga", 0.0, 0.5, 0.3815], ["Ga", 0.1667, 0.8333, 0.3815], ["Ga", 0.0, 0.0, 0.3815], ["Ga", 0.1667, 0.3333, 0.3815], ["Ga", 0.3333, 0.6667, 0.3815], ["Ga", 0.3333, 0.1667, 0.3815], ["Ga", 0.5, 0.5, 0.3815], ["Ga", 0.6667, 0.8333, 0.3815], ["Ga", 0.5, 0.0, 0.3815], ["Ga", 0.6667, 0.3333, 0.3815], ["Ga", 0.8333, 0.6667, 0.3815], ["Ga", 0.8333, 0.1667, 0.3815], ["N", 0.1667, 0.6667, 0.3676], ["N", 0.3333, 1.0, 0.3676], ["N", 0.1667, 0.1667, 0.3676], ["N", 0.3333, 0.5, 0.3676], ["N", 0.5, 0.8333, 0.3676], ["N", 0.5, 0.3333, 0.3676], ["N", 0.6667, 0.6667, 0.3676], ["N", 0.8333, 1.0, 0.3676], ["N", 0.6667, 0.1667, 0.3676], ["N", 0.8333, 0.5, 0.3676], ["N", 0.0, 0.8333, 0.3676], ["N", 1.0, 0.3333, 0.3676], ["H", 0.3333, 1.0, 0.3456], ["H", 0.1667, 0.1667, 0.3456], ["H", 0.3333, 0.5, 0.3456], ["H", 0.5, 0.8333, 0.3456], ["H", 0.6667, 0.6667, 0.3456], ["H", 0.6667, 0.1667, 0.3456], ["H", 0.8333, 0.5, 0.3456], ["H", 0.0, 0.8333, 0.3456], ["H", 1.0, 0.3333, 0.3456], ["Ga", 0.9991, 0.5011, 0.0069], ["Ga", 0.1658, 0.8374, 0.9985], ["Ga", 0.9928, 0.0045, 0.998], ["Ga", 0.1681, 0.3319, 0.0022], ["Ga", 0.3265, 0.6645, 0.9976], ["Ga", 0.323, 0.1621, 0.0026], ["Ga", 0.4951, 0.504, 0.9992], ["Ga", 0.661, 0.8384, 0.9962], ["Ga", 0.4945, 0.0001, 0.9987], ["Ga", 0.6568, 0.329, 0.0003], ["Ga", 0.8308, 0.6704, 0.0068], ["Ga", 0.8323, 0.1737, 0.9972], ["N", 0.1634, 0.6698, 0.0136], ["N", 0.3293, 0.9974, 0.0148], ["N", 0.1564, 0.1616, 0.0158], ["N", 0.3314, 0.5036, 0.0144], ["N", 0.4937, 0.8314, 0.0124], ["N", 0.4939, 0.3358, 0.014], ["N", 0.6641, 0.6717, 0.0128], ["N", 0.8262, 0.0033, 0.0123], ["N", 0.6643, 0.1669, 0.0133], ["N", 0.8295, 0.5001, 0.0134], ["N", 0.998, 0.8375, 0.0133], ["N", 0.9986, 0.3348, 0.0143], ["Ga", 0.1692, 0.6693, 0.0564], ["Ga", 0.3338, 0.9996, 0.0562], ["Ga", 0.1651, 0.1654, 0.0568], ["Ga", 0.3334, 0.5011, 0.056], ["Ga", 0.4995, 0.8333, 0.0548], ["Ga", 0.4987, 0.3338, 0.056], ["Ga", 0.664, 0.6678, 0.0562], ["Ga", 0.8322, 0.0002, 0.0547], ["Ga", 0.6664, 0.1654, 0.0554], ["Ga", 0.8315, 0.4986, 0.0575], ["Ga", 0.0024, 0.8367, 0.0562], ["Ga", 0.9994, 0.331, 0.0568], ["N", 0.0, 0.5, 0.0699], ["N", 0.1667, 0.8333, 0.0699], ["N", 0.0, 0.0, 0.0699], ["N", 0.1667, 0.3333, 0.0699], ["N", 0.3333, 0.6667, 0.0699], ["N", 0.3333, 0.1667, 0.0699], ["N", 0.5, 0.5, 0.0699], ["N", 0.6667, 0.8333, 0.0699], ["N", 0.5, 0.0, 0.0699], ["N", 0.6667, 0.3333, 0.0699], ["N", 0.8333, 0.6667, 0.0699], ["N", 0.8333, 0.1667, 0.0699], ["Ga", 0.0, 0.5, 0.1121], ["Ga", 0.1667, 0.8333, 0.1121], ["Ga", 0.0, 0.0, 0.1121], ["Ga", 0.1667, 0.3333, 0.1121], ["Ga", 0.3333, 0.6667, 0.1121], ["Ga", 0.3333, 0.1667, 0.1121], ["Ga", 0.5, 0.5, 0.1121], ["Ga", 0.6667, 0.8333, 0.1121], ["Ga", 0.5, 0.0, 0.1121], ["Ga", 0.6667, 0.3333, 0.1121], ["Ga", 0.8333, 0.6667, 0.1121], ["Ga", 0.8333, 0.1667, 0.1121], ["N", 0.1667, 0.6667, 0.126], ["N", 0.3333, 1.0, 0.126], ["N", 0.1667, 0.1667, 0.126], ["N", 0.3333, 0.5, 0.126], ["N", 0.5, 0.8333, 0.126], ["N", 0.5, 0.3333, 0.126], ["N", 0.6667, 0.6667, 0.126], ["N", 0.8333, 1.0, 0.126], ["N", 0.6667, 0.1667, 0.126], ["N", 0.8333, 0.5, 0.126], ["N", 0.0, 0.8333, 0.126], ["N", 1.0, 0.3333, 0.126], ["Ga", 0.1667, 0.6667, 0.1682], ["Ga", 0.3333, 1.0, 0.1682], ["Ga", 0.1667, 0.1667, 0.1682], ["Ga", 0.3333, 0.5, 0.1682], ["Ga", 0.5, 0.8333, 0.1682], ["Ga", 0.5, 0.3333, 0.1682], ["Ga", 0.6667, 0.6667, 0.1682], ["Ga", 0.8333, 1.0, 0.1682], ["Ga", 0.6667, 0.1667, 0.1682], ["Ga", 0.8333, 0.5, 0.1682], ["Ga", 0.0, 0.8333, 0.1682], ["Ga", 1.0, 0.3333, 0.1682], ["N", 0.0, 0.5, 0.182], ["N", 0.1667, 0.8333, 0.182], ["N", 0.0, 0.0, 0.182], ["N", 0.1667, 0.3333, 0.182], ["N", 0.3333, 0.6667, 0.182], ["N", 0.3333, 0.1667, 0.182], ["N", 0.5, 0.5, 0.182], ["N", 0.6667, 0.8333, 0.182], ["N", 0.5, 0.0, 0.182], ["N", 0.6667, 0.3333, 0.182], ["N", 0.8333, 0.6667, 0.182], ["N", 0.8333, 0.1667, 0.182], ["Ga", 0.0, 0.5, 0.2243], ["Ga", 0.1667, 0.8333, 0.2243], ["Ga", 0.0, 0.0, 0.2243], ["Ga", 0.1667, 0.3333, 0.2243], ["Ga", 0.3333, 0.6667, 0.2243], ["Ga", 0.3333, 0.1667, 0.2243], ["Ga", 0.5, 0.5, 0.2243], ["Ga", 0.6667, 0.8333, 0.2243], ["Ga", 0.5, 0.0, 0.2243], ["Ga", 0.6667, 0.3333, 0.2243], ["Ga", 0.8333, 0.6667, 0.2243], ["Ga", 0.8333, 0.1667, 0.2243], ["N", 0.1667, 0.6667, 0.2381], ["N", 0.3333, 1.0, 0.2381], ["N", 0.1667, 0.1667, 0.2381], ["N", 0.3333, 0.5, 0.2381], ["N", 0.5, 0.8333, 0.2381], ["N", 0.5, 0.3333, 0.2381], ["N", 0.6667, 0.6667, 0.2381], ["N", 0.8333, 1.0, 0.2381], ["N", 0.6667, 0.1667, 0.2381], ["N", 0.8333, 0.5, 0.2381], ["N", 0.0, 0.8333, 0.2381], ["N", 1.0, 0.3333, 0.2381], ["H", 0.3333, 1.0, 0.2601], ["H", 0.1667, 0.1667, 0.2601], ["H", 0.3333, 0.5, 0.2601], ["H", 0.5, 0.8333, 0.2601], ["H", 0.6667, 0.6667, 0.2601], ["H", 0.6667, 0.1667, 0.2601], ["H", 0.8333, 0.5, 0.2601], ["H", 0.0, 0.8333, 0.2601], ["H", 1.0, 0.3333, 0.2601], ["O", 0.3909, 0.8161, 0.9077], ["O", 0.4243, 0.1308, 0.7547], ["O", 0.1641, 0.9019, 0.7589], ["Zr", 0.8497, 0.9349, 0.7928], ["Y", 0.6128, 0.1429, 0.7763], ["Zr", 0.676, 0.8338, 0.8587], ["O", 0.0617, 0.4454, 0.7573], ["O", 0.4313, 0.467, 0.7142], ["Y", 0.8731, 0.4313, 0.7298], ["O", 0.646, 0.3715, 0.7035], ["O", 0.7594, 0.8556, 0.7499], ["O", 0.5624, 0.2938, 0.8424], ["Y", 0.2537, 0.5685, 0.7327], ["Y", 0.0991, 0.7375, 0.7916], ["O", 0.726, 0.0335, 0.8584], ["O", 0.8121, 0.3436, 0.8771], ["O", 0.6914, 0.3564, 0.6456], ["Zr", 0.9894, 0.8412, 0.8674], ["O", 0.9153, 0.7949, 0.7885], ["O", 0.3007, 0.1473, 0.9643], ["O", 0.1716, 0.6247, 0.8761], ["O", 0.6483, 0.8408, 0.9564], ["O", 0.2797, 0.4767, 0.9098], ["O", 0.2195, 0.7304, 0.7118], ["Y", 0.9687, 0.1299, 0.8593], ["O", 0.8621, 0.8862, 0.8378], ["O", 0.116, 0.0585, 0.8716], ["Y", 0.1434, 0.9976, 0.9342], ["Y", 0.5247, 0.1812, 0.6712], ["Y", 0.9666, 0.3187, 0.7977], ["O", 0.874, 0.2538, 0.7063], ["O", 0.5436, 0.5033, 0.6486], ["O", 0.5795, 0.6615, 0.887], ["Zr", 0.4706, 0.0164, 0.9183], ["O", 0.1762, 0.3144, 0.9638], ["O", 0.8606, 0.2107, 0.9581], ["Y", 0.3132, 0.8216, 0.8554], ["Zr", 0.5394, 0.8793, 0.6737], ["Y", 0.371, 0.5101, 0.6703], ["O", 0.4989, 0.0054, 0.7002], ["O", 0.6497, 0.3392, 0.9615], ["O", 0.3554, 0.117, 0.912], ["Y", 0.4643, 0.3236, 0.9407], ["Zr", 0.8657, 0.0796, 0.7271], ["Y", 0.3419, 0.159, 0.8642], ["O", 0.3532, 0.1784, 0.7024], ["O", 0.3265, 0.5014, 0.8127], ["O", 0.6477, 0.8511, 0.8082], ["O", 0.4495, 0.7322, 0.848], ["O", 0.4495, 0.684, 0.7586], ["O", 0.0234, 0.1394, 0.6937], ["O", 0.3174, 0.7869, 0.8041], ["O", 0.8568, 0.1612, 0.6443], ["Zr", 0.7394, 0.5292, 0.6712], ["Zr", 0.9979, 0.2943, 0.6705], ["O", 0.9842, 0.1286, 0.8081], ["O", 0.9959, 0.2041, 0.9059], ["Y", 0.6271, 0.4968, 0.8694], ["O", 0.946, 0.5238, 0.8088], ["O", 0.6719, 0.1122, 0.9108], ["O", 0.2949, 0.1635, 0.8172], ["O", 0.8402, 0.6915, 0.6439], ["Zr", 0.1312, 0.6472, 0.672], ["Zr", 0.4177, 0.3802, 0.8133], ["O", 0.9275, 0.5611, 0.6889], ["Y", 0.4742, 0.6666, 0.9304], ["Zr", 0.4439, 0.7072, 0.8019], ["Zr", 0.1014, 0.3647, 0.9318], ["Y", 0.8449, 0.8735, 0.6675], ["O", 0.1656, 0.4778, 0.6912], ["O", 0.6104, 0.5444, 0.819], ["O", 0.4989, 0.5201, 0.9596], ["O", 0.0055, 0.0475, 0.7528], ["Zr", 0.6633, 0.1865, 0.8555], ["Zr", 0.1788, 0.1114, 0.674], ["O", 0.8528, 0.6312, 0.866], ["O", 0.7398, 0.215, 0.815], ["O", 0.1616, 0.7978, 0.646], ["O", 0.4572, 0.0367, 0.8675], ["Y", 0.7676, 0.5508, 0.7882], ["O", 0.5221, 0.0102, 0.6442], ["O", 0.0316, 0.4728, 0.6443], ["O", 0.3491, 0.6881, 0.6491], ["O", 0.837, 0.9091, 0.8912], ["O", 0.7973, 0.138, 0.762], ["O", 0.0998, 0.8294, 0.9015], ["O", 0.115, 0.8102, 0.8384], ["O", 0.3409, 0.153, 0.6454], ["Y", 0.9721, 0.5219, 0.8552], ["O", 0.1481, 0.8291, 0.9593], ["O", 0.9362, 0.625, 0.7534], ["O", 0.3802, 0.375, 0.8586], ["O", 0.4653, 0.7033, 0.6994], ["O", 0.034, 0.0028, 0.6429], ["Y", 0.949, 0.8142, 0.7367], ["O", 0.9699, 0.992, 0.9585], ["Zr", 0.5988, 0.6859, 0.7289], ["Y", 0.2986, 0.9586, 0.7206], ["Y", 0.8169, 0.02, 0.9306], ["O", 0.6083, 0.3711, 0.9058], ["O", 0.7253, 0.9387, 0.6983], ["Y", 0.2117, 0.1098, 0.7749], ["O", 0.3662, 0.3317, 0.77], ["O", 0.6909, 0.3499, 0.7621], ["O", 0.2949, 0.644, 0.9586], ["O", 0.6298, 0.5494, 0.7527], ["O", 0.0033, 0.4817, 0.9324], ["O", 0.7586, 0.6956, 0.7004], ["O", 0.0947, 0.9329, 0.6987], ["Y", 0.7767, 0.3315, 0.9259], ["Y", 0.2786, 0.5033, 0.8623], ["O", 0.6596, 0.8371, 0.6444], ["Zr", 0.499, 0.3432, 0.7358], ["Y", 0.1702, 0.697, 0.9259], ["O", 0.4814, 0.0058, 0.9598], ["O", 0.1856, 0.3089, 0.6493], ["O", 0.0561, 0.3634, 0.8441]]}, "structure_after_r2scan": {"lattice_angstrom": [[9.567, 5.524, 0.0], [-9.567, 5.524, 0.0], [0.0, 0.0, 46.319]], "sites_fractional": [["Ga", 0.0058, 0.4953, 0.6052], ["Ga", 0.1691, 0.8301, 0.607], ["Ga", 0.0075, 0.0006, 0.6035], ["Ga", 0.1716, 0.3288, 0.6075], ["Ga", 0.3371, 0.6717, 0.6079], ["Ga", 0.3368, 0.164, 0.6057], ["Ga", 0.5119, 0.5001, 0.6083], ["Ga", 0.6656, 0.8316, 0.6045], ["Ga", 0.5046, 0.0016, 0.6048], ["Ga", 0.6748, 0.3366, 0.6058], ["Ga", 0.84, 0.6718, 0.6045], ["Ga", 0.8366, 0.163, 0.6051], ["N", 0.1706, 0.6645, 0.592], ["N", 0.3348, 0.9969, 0.5921], ["N", 0.1736, 0.1685, 0.5914], ["N", 0.34, 0.5012, 0.5954], ["N", 0.5007, 0.8332, 0.5914], ["N", 0.5047, 0.3326, 0.5925], ["N", 0.6694, 0.6662, 0.5916], ["N", 0.8363, 0.9961, 0.5914], ["N", 0.6726, 0.1694, 0.5917], ["N", 0.841, 0.5031, 0.5923], ["N", 0.0071, 0.8339, 0.591], ["N", 0.0066, 0.3293, 0.5916], ["Ga", 0.1676, 0.6668, 0.5502], ["Ga", 0.3329, 0.9992, 0.55], ["Ga", 0.168, 0.1678, 0.5495], ["Ga", 0.3344, 0.5004, 0.5514], ["Ga", 0.4993, 0.8329, 0.5496], ["Ga", 0.5005, 0.3336, 0.5503], ["Ga", 0.6665, 0.6662, 0.5497], ["Ga", 0.8335, 0.9995, 0.5495], ["Ga", 0.6675, 0.1673, 0.5497], ["Ga", 0.8346, 0.5004, 0.5499], ["Ga", 0.0014, 0.8332, 0.5494], ["Ga", 0.0013, 0.3328, 0.5498], ["N", 0.0, 0.5, 0.5359], ["N", 0.1667, 0.8333, 0.5359], ["N", 0.0, 0.0, 0.5359], ["N", 0.1667, 0.3333, 0.5359], ["N", 0.3333, 0.6667, 0.5359], ["N", 0.3333, 0.1667, 0.5359], ["N", 0.5, 0.5, 0.5359], ["N", 0.6667, 0.8333, 0.5359], ["N", 0.5, 0.0, 0.5359], ["N", 0.6667, 0.3333, 0.5359], ["N", 0.8333, 0.6667, 0.5359], ["N", 0.8333, 0.1667, 0.5359], ["Ga", 0.0, 0.5, 0.4936], ["Ga", 0.1667, 0.8333, 0.4936], ["Ga", 0.0, 0.0, 0.4936], ["Ga", 0.1667, 0.3333, 0.4936], ["Ga", 0.3333, 0.6667, 0.4936], ["Ga", 0.3333, 0.1667, 0.4936], ["Ga", 0.5, 0.5, 0.4936], ["Ga", 0.6667, 0.8333, 0.4936], ["Ga", 0.5, 0.0, 0.4936], ["Ga", 0.6667, 0.3333, 0.4936], ["Ga", 0.8333, 0.6667, 0.4936], ["Ga", 0.8333, 0.1667, 0.4936], ["N", 0.1667, 0.6667, 0.4798], ["N", 0.3333, 1.0, 0.4798], ["N", 0.1667, 0.1667, 0.4798], ["N", 0.3333, 0.5, 0.4798], ["N", 0.5, 0.8333, 0.4798], ["N", 0.5, 0.3333, 0.4798], ["N", 0.6667, 0.6667, 0.4798], ["N", 0.8333, 1.0, 0.4798], ["N", 0.6667, 0.1667, 0.4798], ["N", 0.8333, 0.5, 0.4798], ["N", 0.0, 0.8333, 0.4798], ["N", 1.0, 0.3333, 0.4798], ["Ga", 0.1667, 0.6667, 0.4375], ["Ga", 0.3333, 1.0, 0.4375], ["Ga", 0.1667, 0.1667, 0.4375], ["Ga", 0.3333, 0.5, 0.4375], ["Ga", 0.5, 0.8333, 0.4375], ["Ga", 0.5, 0.3333, 0.4375], ["Ga", 0.6667, 0.6667, 0.4375], ["Ga", 0.8333, 1.0, 0.4375], ["Ga", 0.6667, 0.1667, 0.4375], ["Ga", 0.8333, 0.5, 0.4375], ["Ga", 0.0, 0.8333, 0.4375], ["Ga", 1.0, 0.3333, 0.4375], ["N", 0.0, 0.5, 0.4237], ["N", 0.1667, 0.8333, 0.4237], ["N", 0.0, 0.0, 0.4237], ["N", 0.1667, 0.3333, 0.4237], ["N", 0.3333, 0.6667, 0.4237], ["N", 0.3333, 0.1667, 0.4237], ["N", 0.5, 0.5, 0.4237], ["N", 0.6667, 0.8333, 0.4237], ["N", 0.5, 0.0, 0.4237], ["N", 0.6667, 0.3333, 0.4237], ["N", 0.8333, 0.6667, 0.4237], ["N", 0.8333, 0.1667, 0.4237], ["Ga", 0.0, 0.5, 0.3815], ["Ga", 0.1667, 0.8333, 0.3815], ["Ga", 0.0, 0.0, 0.3815], ["Ga", 0.1667, 0.3333, 0.3815], ["Ga", 0.3333, 0.6667, 0.3815], ["Ga", 0.3333, 0.1667, 0.3815], ["Ga", 0.5, 0.5, 0.3815], ["Ga", 0.6667, 0.8333, 0.3815], ["Ga", 0.5, 0.0, 0.3815], ["Ga", 0.6667, 0.3333, 0.3815], ["Ga", 0.8333, 0.6667, 0.3815], ["Ga", 0.8333, 0.1667, 0.3815], ["N", 0.1667, 0.6667, 0.3676], ["N", 0.3333, 1.0, 0.3676], ["N", 0.1667, 0.1667, 0.3676], ["N", 0.3333, 0.5, 0.3676], ["N", 0.5, 0.8333, 0.3676], ["N", 0.5, 0.3333, 0.3676], ["N", 0.6667, 0.6667, 0.3676], ["N", 0.8333, 1.0, 0.3676], ["N", 0.6667, 0.1667, 0.3676], ["N", 0.8333, 0.5, 0.3676], ["N", 0.0, 0.8333, 0.3676], ["N", 1.0, 0.3333, 0.3676], ["H", 0.3333, 1.0, 0.3456], ["H", 0.1667, 0.1667, 0.3456], ["H", 0.3333, 0.5, 0.3456], ["H", 0.5, 0.8333, 0.3456], ["H", 0.6667, 0.6667, 0.3456], ["H", 0.6667, 0.1667, 0.3456], ["H", 0.8333, 0.5, 0.3456], ["H", 0.0, 0.8333, 0.3456], ["H", 1.0, 0.3333, 0.3456], ["Ga", 0.9991, 0.5012, 0.0059], ["Ga", 0.1649, 0.8364, 0.9984], ["Ga", 0.9917, 0.0037, 0.9978], ["Ga", 0.1678, 0.3316, 0.0018], ["Ga", 0.3261, 0.6646, 0.9978], ["Ga", 0.3212, 0.1605, 0.0025], ["Ga", 0.4943, 0.5032, 0.9989], ["Ga", 0.6597, 0.8372, 0.9961], ["Ga", 0.4935, 0.9998, 0.9983], ["Ga", 0.6563, 0.3288, 0.0001], ["Ga", 0.8307, 0.6705, 0.0063], ["Ga", 0.8314, 0.1727, 0.9971], ["N", 0.1628, 0.6695, 0.0138], ["N", 0.3286, 0.9966, 0.0147], ["N", 0.1553, 0.1612, 0.0158], ["N", 0.3309, 0.5031, 0.0143], ["N", 0.4934, 0.8318, 0.0125], ["N", 0.4929, 0.3347, 0.0138], ["N", 0.6635, 0.6707, 0.0128], ["N", 0.8253, 0.0024, 0.0123], ["N", 0.6637, 0.1666, 0.0131], ["N", 0.8291, 0.5, 0.0133], ["N", 0.9977, 0.8375, 0.0133], ["N", 0.9983, 0.3348, 0.014], ["Ga", 0.1688, 0.6691, 0.0562], ["Ga", 0.3337, 0.9995, 0.056], ["Ga", 0.1648, 0.1654, 0.0567], ["Ga", 0.3333, 0.501, 0.0558], ["Ga", 0.4993, 0.8334, 0.0547], ["Ga", 0.4985, 0.3337, 0.0558], ["Ga", 0.6638, 0.6678, 0.056], ["Ga", 0.832, 0.0002, 0.0546], ["Ga", 0.6662, 0.1653, 0.0552], ["Ga", 0.8317, 0.4987, 0.0572], ["Ga", 0.0023, 0.8367, 0.056], ["Ga", 0.9995, 0.3313, 0.0565], ["N", 0.0, 0.5, 0.0699], ["N", 0.1667, 0.8333, 0.0699], ["N", 0.0, 0.0, 0.0699], ["N", 0.1667, 0.3333, 0.0699], ["N", 0.3333, 0.6667, 0.0699], ["N", 0.3333, 0.1667, 0.0699], ["N", 0.5, 0.5, 0.0699], ["N", 0.6667, 0.8333, 0.0699], ["N", 0.5, 0.0, 0.0699], ["N", 0.6667, 0.3333, 0.0699], ["N", 0.8333, 0.6667, 0.0699], ["N", 0.8333, 0.1667, 0.0699], ["Ga", 0.0, 0.5, 0.1121], ["Ga", 0.1667, 0.8333, 0.1121], ["Ga", 0.0, 0.0, 0.1121], ["Ga", 0.1667, 0.3333, 0.1121], ["Ga", 0.3333, 0.6667, 0.1121], ["Ga", 0.3333, 0.1667, 0.1121], ["Ga", 0.5, 0.5, 0.1121], ["Ga", 0.6667, 0.8333, 0.1121], ["Ga", 0.5, 0.0, 0.1121], ["Ga", 0.6667, 0.3333, 0.1121], ["Ga", 0.8333, 0.6667, 0.1121], ["Ga", 0.8333, 0.1667, 0.1121], ["N", 0.1667, 0.6667, 0.126], ["N", 0.3333, 1.0, 0.126], ["N", 0.1667, 0.1667, 0.126], ["N", 0.3333, 0.5, 0.126], ["N", 0.5, 0.8333, 0.126], ["N", 0.5, 0.3333, 0.126], ["N", 0.6667, 0.6667, 0.126], ["N", 0.8333, 1.0, 0.126], ["N", 0.6667, 0.1667, 0.126], ["N", 0.8333, 0.5, 0.126], ["N", 0.0, 0.8333, 0.126], ["N", 1.0, 0.3333, 0.126], ["Ga", 0.1667, 0.6667, 0.1682], ["Ga", 0.3333, 1.0, 0.1682], ["Ga", 0.1667, 0.1667, 0.1682], ["Ga", 0.3333, 0.5, 0.1682], ["Ga", 0.5, 0.8333, 0.1682], ["Ga", 0.5, 0.3333, 0.1682], ["Ga", 0.6667, 0.6667, 0.1682], ["Ga", 0.8333, 1.0, 0.1682], ["Ga", 0.6667, 0.1667, 0.1682], ["Ga", 0.8333, 0.5, 0.1682], ["Ga", 0.0, 0.8333, 0.1682], ["Ga", 1.0, 0.3333, 0.1682], ["N", 0.0, 0.5, 0.182], ["N", 0.1667, 0.8333, 0.182], ["N", 0.0, 0.0, 0.182], ["N", 0.1667, 0.3333, 0.182], ["N", 0.3333, 0.6667, 0.182], ["N", 0.3333, 0.1667, 0.182], ["N", 0.5, 0.5, 0.182], ["N", 0.6667, 0.8333, 0.182], ["N", 0.5, 0.0, 0.182], ["N", 0.6667, 0.3333, 0.182], ["N", 0.8333, 0.6667, 0.182], ["N", 0.8333, 0.1667, 0.182], ["Ga", 0.0, 0.5, 0.2243], ["Ga", 0.1667, 0.8333, 0.2243], ["Ga", 0.0, 0.0, 0.2243], ["Ga", 0.1667, 0.3333, 0.2243], ["Ga", 0.3333, 0.6667, 0.2243], ["Ga", 0.3333, 0.1667, 0.2243], ["Ga", 0.5, 0.5, 0.2243], ["Ga", 0.6667, 0.8333, 0.2243], ["Ga", 0.5, 0.0, 0.2243], ["Ga", 0.6667, 0.3333, 0.2243], ["Ga", 0.8333, 0.6667, 0.2243], ["Ga", 0.8333, 0.1667, 0.2243], ["N", 0.1667, 0.6667, 0.2381], ["N", 0.3333, 1.0, 0.2381], ["N", 0.1667, 0.1667, 0.2381], ["N", 0.3333, 0.5, 0.2381], ["N", 0.5, 0.8333, 0.2381], ["N", 0.5, 0.3333, 0.2381], ["N", 0.6667, 0.6667, 0.2381], ["N", 0.8333, 1.0, 0.2381], ["N", 0.6667, 0.1667, 0.2381], ["N", 0.8333, 0.5, 0.2381], ["N", 0.0, 0.8333, 0.2381], ["N", 1.0, 0.3333, 0.2381], ["H", 0.3333, 1.0, 0.2601], ["H", 0.1667, 0.1667, 0.2601], ["H", 0.3333, 0.5, 0.2601], ["H", 0.5, 0.8333, 0.2601], ["H", 0.6667, 0.6667, 0.2601], ["H", 0.6667, 0.1667, 0.2601], ["H", 0.8333, 0.5, 0.2601], ["H", 0.0, 0.8333, 0.2601], ["H", 1.0, 0.3333, 0.2601], ["O", 0.3866, 0.8121, 0.9078], ["O", 0.4159, 0.129, 0.7547], ["O", 0.1551, 0.8996, 0.7592], ["Zr", 0.8405, 0.9306, 0.7929], ["Y", 0.6036, 0.1434, 0.7763], ["Zr", 0.6678, 0.8292, 0.8585], ["O", 0.0544, 0.4455, 0.7576], ["O", 0.4201, 0.4663, 0.715], ["Y", 0.8639, 0.428, 0.73], ["O", 0.6382, 0.3722, 0.7037], ["O", 0.7502, 0.8577, 0.7499], ["O", 0.5523, 0.2893, 0.842], ["Y", 0.246, 0.5665, 0.7328], ["Y", 0.0886, 0.7318, 0.7912], ["O", 0.7191, 0.0295, 0.859], ["O", 0.8061, 0.3407, 0.8769], ["O", 0.6855, 0.3576, 0.6457], ["Zr", 0.9796, 0.8364, 0.8678], ["O", 0.905, 0.791, 0.7881], ["O", 0.2956, 0.1416, 0.9644], ["O", 0.1635, 0.6198, 0.8763], ["O", 0.644, 0.8366, 0.9565], ["O", 0.2685, 0.4763, 0.9104], ["O", 0.2123, 0.7293, 0.712], ["Y", 0.9613, 0.127, 0.8588], ["O", 0.855, 0.882, 0.8379], ["O", 0.1067, 0.0533, 0.872], ["Y", 0.1377, 0.9908, 0.9341], ["Y", 0.5182, 0.182, 0.6715], ["Y", 0.9568, 0.3168, 0.7976], ["O", 0.8689, 0.255, 0.7057], ["O", 0.5374, 0.504, 0.6486], ["O", 0.571, 0.656, 0.887], ["Zr", 0.4652, 0.0122, 0.9179], ["O", 0.174, 0.3115, 0.9635], ["O", 0.858, 0.2066, 0.958], ["Y", 0.3026, 0.8163, 0.8555], ["Zr", 0.531, 0.8783, 0.6734], ["Y", 0.365, 0.5106, 0.6706], ["O", 0.4883, 0.003, 0.6997], ["O", 0.6479, 0.3382, 0.9614], ["O", 0.3474, 0.1103, 0.9122], ["Y", 0.4591, 0.3174, 0.9408], ["Zr", 0.8581, 0.0799, 0.7271], ["Y", 0.3328, 0.1542, 0.8645], ["O", 0.347, 0.1788, 0.7025], ["O", 0.3188, 0.4965, 0.8132], ["O", 0.6391, 0.8477, 0.8086], ["O", 0.4407, 0.7283, 0.8484], ["O", 0.4412, 0.6821, 0.759], ["O", 0.0142, 0.1361, 0.6935], ["O", 0.3051, 0.7781, 0.8048], ["O", 0.8541, 0.1597, 0.644], ["Zr", 0.7327, 0.5306, 0.6715], ["Zr", 0.9929, 0.2945, 0.6703], ["O", 0.9719, 0.1252, 0.8081], ["O", 0.9875, 0.1998, 0.9058], ["Y", 0.6184, 0.4914, 0.8697], ["O", 0.9331, 0.5181, 0.8087], ["O", 0.6664, 0.1071, 0.9108], ["O", 0.2835, 0.1589, 0.8177], ["O", 0.8341, 0.6924, 0.644], ["Zr", 0.1225, 0.646, 0.6724], ["Zr", 0.4099, 0.375, 0.8143], ["O", 0.9201, 0.5607, 0.6892], ["Y", 0.4682, 0.6619, 0.9303], ["Zr", 0.4349, 0.702, 0.8025], ["Zr", 0.0913, 0.3576, 0.9322], ["Y", 0.8383, 0.8765, 0.6676], ["O", 0.1593, 0.4782, 0.691], ["O", 0.6017, 0.5423, 0.8198], ["O", 0.4951, 0.5156, 0.9594], ["O", 0.9963, 0.0464, 0.7531], ["Zr", 0.6553, 0.1828, 0.8558], ["Zr", 0.1721, 0.1105, 0.6741], ["O", 0.8432, 0.6266, 0.8675], ["O", 0.7293, 0.2085, 0.8153], ["O", 0.1557, 0.7963, 0.646], ["O", 0.4495, 0.032, 0.8673], ["Y", 0.7576, 0.549, 0.7882], ["O", 0.5182, 0.0126, 0.6441], ["O", 0.0251, 0.4726, 0.6443], ["O", 0.3455, 0.6883, 0.6488], ["O", 0.8289, 0.901, 0.8913], ["O", 0.7904, 0.1471, 0.7609], ["O", 0.0965, 0.8249, 0.9012], ["O", 0.1004, 0.7984, 0.8386], ["O", 0.3347, 0.1523, 0.6455], ["Y", 0.9645, 0.5209, 0.855], ["O", 0.1424, 0.8233, 0.9594], ["O", 0.9272, 0.6225, 0.7533], ["O", 0.3709, 0.3694, 0.8597], ["O", 0.4581, 0.703, 0.6995], ["O", 0.0284, 0.0023, 0.6429], ["Y", 0.9402, 0.8119, 0.7367], ["O", 0.9657, 0.9882, 0.9584], ["Zr", 0.5901, 0.686, 0.7292], ["Y", 0.2904, 0.9577, 0.7208], ["Y", 0.8112, 0.0141, 0.9303], ["O", 0.5981, 0.3584, 0.9054], ["O", 0.7172, 0.9417, 0.6979], ["Y", 0.2029, 0.108, 0.775], ["O", 0.362, 0.3293, 0.771], ["O", 0.6806, 0.3495, 0.7623], ["O", 0.293, 0.6437, 0.9591], ["O", 0.6233, 0.5506, 0.7525], ["O", 0.9968, 0.4777, 0.9338], ["O", 0.7508, 0.6976, 0.7003], ["O", 0.089, 0.9324, 0.6989], ["Y", 0.7719, 0.3262, 0.9256], ["Y", 0.2699, 0.4989, 0.8626], ["O", 0.6533, 0.8365, 0.6443], ["Zr", 0.4905, 0.3432, 0.7359], ["Y", 0.1659, 0.6907, 0.9256], ["O", 0.4781, 0.0052, 0.9596], ["O", 0.1809, 0.3098, 0.6492], ["O", 0.0483, 0.3612, 0.8441]]}, "definitions": "The barrier for holes is the channel's valence edge less the insulator's, and that for electrons is the insulator's conduction edge less the channel's. By our own rule, the glass's valence edge passes over one filled level for every 20 anions, which in oxides usually puts it 0.2 to 0.7 eV under the highest, and with nitrogen can put it further. Its conduction edge passes over up to as many empty levels that are spread over fewer than ten atoms.", "run_times": ["r²SCAN and HSE06 on the channel's crystal (4 atoms): 11 s on 16 vCPUs (Intel Xeon).", "melt, quench and vibrations of the glass with PET-MAD, 6 runs (100 atoms): 1,414 to 1,990 s each on 4 vCPUs (AMD EPYC).", "r²SCAN relaxation of the glass in the DFT code, 6 runs (100 atoms): 198 to 527 s each on 16 vCPUs (AMD EPYC, Intel Xeon).", "levels of the glass in the DFT code, once with HSE06 and twice with dielectric-dependent PBE0, 6 runs (100 atoms): 188 to 588 s each on 16 vCPUs (AMD EPYC, Intel Xeon).", "melt and quench of the insulator on the channel with PET-MAD, 10 runs (285 atoms): 1,338 to 1,732 s each on 16 vCPUs (AMD EPYC, Intel Xeon).", "r²SCAN relaxation of the stack in the DFT code, 10 runs (375 atoms): 435 to 827 s each on 16 vCPUs (AMD EPYC, Intel Xeon)."]}